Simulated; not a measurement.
{"formula": "Ni2PdF6", "space_group": "P-31m", "property": "Bader charges", "method": {"name": "r²SCAN+U (U = 2.4 eV on Ni), with Bader's analysis of the density", "program": "our DFT code", "known_error": "In our tests on over 100 crystals, our DFT code's and VASP's mean charges of an element differed by 0.01 e in the median, and by about 0.3 e at most, in perchlorates, where our DFT code's match a calculation with all the electrons."}, "notes": ["A Bader charge is not an oxidation state: in a salt it's usually smaller, and in an alloy it also counts how the atoms share the space.", "Our own script averages the atoms' charges, and gives any maximum of the density on a bond between two like atoms of a non-metal or metalloid to those atoms.", "The remaining notes are on the crystal's structure and ground state.", "r²SCAN+U can choose the wrong magnetic order, or give one to a crystal that really has none."], "caution": "The crystal's structure or ground state is in some doubt; see the notes after the results.", "structure": {"cell": {"a": 5.176, "c": 4.636}, "sites": [["Ni", "2c", "1/3", "2/3", 0], ["Pd", "1b", 0, 0, 0.5], ["F", "6k", 0.3481, 0, 0.2317]], "relaxed_in": "r²SCAN+U (U = 2.4 eV on Ni)", "starting_structure": "a calculated one from the Alexandria database"}, "values": {"mean_charges_e": {"Ni": 1.49, "Pd": 1.37, "F": -0.73}, "mean_basin_volumes_Å3": {"Ni": 8.7, "Pd": 14.9, "F": 12.6}}, "ground_state": {"method": "r²SCAN+U", "program": "our DFT code", "energy_above_hull_meV_per_atom": 14, "magnetic_order": "ferrimagnetic"}, "notes_on_the_results": {"notes": ["The remaining notes are on the crystal's structure and ground state.", "The crystal has moments on Pd, which has no U, and in our tests on such compounds the gap in r²SCAN+U was typically a third of HSE06's."]}, "run_times": {"this_property": ["Our DFT code, r²SCAN+U single point with Bader charges (9 atoms, 392 k-points, spin-polarised): 30 s on 4 vCPUs (AMD EPYC)."]}}